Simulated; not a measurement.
{"formula": "ScCr6Ge6", "space_group": "Amm2", "property": "phonon spectrum", "method": {"name": "harmonic phonons by finite displacements in r²SCAN", "program": "The DFT code for the forces and phonopy 4.13 for the interpolation, with our own scripts for the force constants and sums", "known_error": "In our tests on crystals that r²SCAN makes magnetic metals, the highest optical frequency at Γ, without any longitudinal shift, was typically 4% from the measured one and at worst 19% (12 crystals), but it gave a stable ferromagnet (hcp Co) a large imaginary mode in two programs."}, "notes": ["The force constants are from frozen waves at 6 distinct wavevectors, on a superlattice that is at least 10 Å across.", "The electrons are smeared by 0.15 eV, which weakens any anomaly that comes from the Fermi surface.", "The sums over the modes are given whether or not the crystal survives to each temperature, and leave out anharmonicity, thermal expansion, the electrons' part and the spins' part.", "The k-points can move a metal's low modes far: in our tests a denser mesh raised one by half in one metal, and made a large imaginary one real in another.", "An instability that the Fermi surface causes between the calculated wavevectors could be missed, as could a weak one to a uniform strain.", "The Debye temperature is that of a Debye spectrum with the same mean frequency, and can lie far from the usual one, which rests on the sound waves.", "The dispersion's lines are in the reciprocal axes of the conventional cell, and run from Γ up to the wave that doubles the primitive cell. A point with * is interpolated, which is least sure for the lowest branches, and can make a real mode imaginary.", "Wavevectors q are in the reciprocal axes of the conventional cell. After ≡ comes the shortest equivalent one.", "The remaining notes are on the crystal's structure and ground state.", "r²SCAN can give a metal moments that are too large, or that the real one lacks, and can choose the wrong order.", "r²SCAN's large moments on Cr made several metals' volumes over 5% too large in our tests."], "caution": "The crystal's structure or ground state is in some doubt; see the notes after the results.", "values": {"has_imaginary_modes": false, "highest_frequency_cm-1": 342, "optical_frequencies_at_gamma_cm-1": [84, 103, 108, 113, 113, 118, 121, 125, 134, 146, 159, 163, 174, 181, 182, 183, 185, 187, 192, 204, 206, 209, 225, 230, 234, 235, 238, 249, 250, 265, 273, 279, 280, 304, 311, 342], "frequencies_at_zone_boundary_cm-1": {"q = (1/2, 0, 0)": [63, 66, 78, 78, 114, 117, 120, 120, 121, 123, 123, 132, 133, 133, 153, 156, 163, 176, 179, 184, 185, 190, 191, 203, 206, 208, 230, 234, 246, 259, 260, 265, 266, 269, 269, 291, 298, 325, 326], "q = (0, 1/2, 1/2)": [90, 93, 96, 112, 117, 119, 121, 124, 126, 128, 132, 132, 145, 151, 154, 155, 165, 173, 174, 186, 187, 191, 196, 198, 206, 215, 228, 233, 235, 238, 254, 262, 271, 278, 280, 290, 296, 300, 320], "q = (0, 0, 1) ≡ (0, 1, 0)": [94, 97, 106, 114, 120, 123, 126, 131, 132, 132, 136, 141, 141, 150, 153, 158, 159, 164, 165, 173, 179, 194, 204, 210, 213, 221, 231, 242, 243, 246, 255, 257, 269, 277, 281, 284, 293, 304, 311], "q = (1/2, 1/2, 1/2)": [98, 101, 106, 107, 110, 114, 116, 118, 126, 129, 132, 136, 145, 149, 151, 158, 160, 172, 179, 181, 189, 193, 193, 196, 206, 208, 230, 236, 250, 254, 255, 260, 260, 263, 266, 290, 296, 315, 317], "q = (1/2, 0, 1) ≡ (1/2, 1, 0)": [102, 102, 106, 109, 115, 116, 116, 124, 131, 136, 137, 142, 142, 143, 152, 156, 164, 169, 170, 179, 184, 191, 194, 200, 213, 214, 235, 245, 250, 251, 254, 255, 259, 272, 273, 296, 297, 303, 304]}, "dispersion_cm-1": {"(ζ, 0, 0)": {"ζ = 0": [0, 0, 0, 84, 103, 108, 113, 113, 118, 121, 125, 134, 146, 159, 163, 174, 181, 182, 183, 185, 187, 192, 204, 206, 209, 225, 230, 234, 235, 238, 249, 250, 265, 273, 279, 280, 304, 311, 342], "ζ = 1/4*": [36, 37, 63, 94, 97, 100, 111, 119, 121, 125, 130, 133, 142, 146, 159, 171, 175, 179, 183, 186, 186, 190, 192, 198, 204, 226, 229, 236, 238, 244, 256, 257, 270, 275, 276, 278, 307, 312, 337], "ζ = 1/2": [63, 66, 78, 78, 114, 117, 120, 120, 121, 123, 123, 132, 133, 133, 153, 156, 163, 176, 179, 184, 185, 190, 191, 203, 206, 208, 230, 234, 246, 259, 260, 265, 266, 269, 269, 291, 298, 325, 326]}, "(0, ζ, 0)": {"ζ = 0": [0, 0, 0, 84, 103, 108, 113, 113, 118, 121, 125, 134, 146, 159, 163, 174, 181, 182, 183, 185, 187, 192, 204, 206, 209, 225, 230, 234, 235, 238, 249, 250, 265, 273, 279, 280, 304, 311, 342], "ζ = 1/2*": [59, 63, 83, 97, 106, 112, 123, 123, 125, 125, 129, 132, 147, 151, 162, 168, 173, 176, 181, 182, 194, 197, 201, 202, 205, 211, 226, 243, 243, 249, 249, 259, 265, 269, 270, 287, 297, 308, 332], "ζ = 1": [94, 97, 106, 114, 120, 123, 126, 131, 132, 132, 136, 141, 141, 150, 153, 158, 159, 164, 165, 173, 179, 194, 204, 210, 213, 221, 231, 242, 243, 246, 255, 257, 269, 277, 281, 284, 293, 304, 311]}, "(0, 0, ζ)": {"ζ = 0": [0, 0, 0, 84, 103, 108, 113, 113, 118, 121, 125, 134, 146, 159, 163, 174, 181, 182, 183, 185, 187, 192, 204, 206, 209, 225, 230, 234, 235, 238, 249, 250, 265, 273, 279, 280, 304, 311, 342], "ζ = 1/2*": [93, 94, 95, 108, 113, 118, 121, 127, 129, 130, 130, 134, 139, 158, 163, 165, 166, 166, 175, 178, 183, 191, 193, 199, 211, 215, 224, 229, 231, 232, 256, 267, 274, 282, 286, 290, 291, 300, 319], "ζ = 1": [94, 97, 106, 114, 120, 123, 126, 131, 132, 132, 136, 141, 141, 150, 153, 158, 159, 164, 165, 173, 179, 194, 204, 210, 213, 221, 231, 242, 243, 246, 255, 257, 269, 277, 281, 284, 293, 304, 311]}}, "density_of_states": {"bin_width_cm-1": 20, "percent_of_modes": [0, 0, 1, 1, 5, 11, 14, 7, 10, 12, 6, 6, 8, 9, 5, 4, 1, 0]}, "mean_frequency_cm-1": 188, "mean_frequency_by_element_cm-1": {"Sc": 173, "Cr": 217, "Ge": 162}, "debye_temperature_of_the_mean_frequency_K": 361, "widest_gap_cm-1": 0, "zero_point_energy_meV_per_atom": 35.0, "vibrational_free_energy_meV_per_atom": {"50 K": 35, "100 K": 32, "200 K": 16, "298 K": -10, "600 K": -132, "1000 K": -354}, "vibrational_entropy_J_per_K_mol_atoms": {"50 K": 1.9, "100 K": 8.5, "200 K": 21.1, "298 K": 30.0, "600 K": 46.7, "1000 K": 59.3}, "isochoric_heat_capacity_J_per_K_mol_atoms": {"50 K": 5.2, "100 K": 14.2, "200 K": 21.2, "298 K": 23.1, "600 K": 24.5, "1000 K": 24.8}, "isochoric_specific_heat_at_298_K_J_per_g_K": 0.379, "mean_on_site_force_constant_N_per_m": {"Sc": 85, "Cr": 157, "Ge": 129}, "rms_displacement_along_one_axis_at_298_K_Å": {"Sc": 0.086, "Cr": 0.069, "Ge": 0.077}, "rms_displacement_along_one_axis_at_0_K_Å": {"Sc": 0.049, "Cr": 0.041, "Ge": 0.041}, "rms_displacement_by_axis_at_298_K_Å": {"Sc": {"a": 0.081, "b": 0.098, "c": 0.079}, "Cr": {"a": 0.067, "b": 0.07, "c": 0.072}, "Ge": {"a": 0.063, "b": 0.084, "c": 0.082}}}, "structure": {"cell": {"a": 8.241, "b": 9.246, "c": 5.19}, "sites": [["Sc", "2a", 0, 0, 0], ["Cr", "4c", 0.2519, 0, 0.4785], ["Cr", "8f", 0.2491, 0.2433, 0.2612], ["Ge", "4c", 0.3419, 0, 0.9791], ["Ge", "4d", 0, 0.1608, 0.5095], ["Ge", "4e", 0.5, 0.1647, 0.5141]], "relaxed_in": "r²SCAN", "starting_structure": "a calculated one from the Materials Project"}, "ground_state": {"method": "r²SCAN", "program": "dft", "energy_above_hull_meV_per_atom": 0, "magnetic_order": "antiferromagnetic"}, "notes_on_the_results": {"notes": ["The zone's boundary is listed only where a wave doubles the cell. The softest mode there has 63% of its kinetic energy on Ge and 37% on Cr, and moves the atoms mostly along b. Ge moves furthest.", "The spectrum has no gap wider than 6 cm⁻¹.", "The forces are those of its calculated antiferromagnetic order at 0 K.", "The remaining notes are on the crystal's structure and ground state.", "The crystal's relaxation began in space group P6/mmm with 13 atoms in the primitive cell, and didn't keep that symmetry.", "A non-collinear magnetic order, of which none was calculated, is likely to be lower."]}, "run_times": {"this_property": ["r²SCAN single point, 102 runs (spin-polarised): from 48 s (26 atoms, 96 k-points) to 4.2 min (52 atoms, 48 k-points) on 16 vCPUs, summing to 3.7 h.", "phonopy, phonon spectrum and thermal properties from given force constants (13 atoms): 2 s on 4 vCPUs (AMD EPYC).", "phonopy, phonon density of states from given force constants (13 atoms): 2 s on 4 vCPUs (AMD EPYC).", "phonopy, phonon dispersion from given force constants (13 atoms): 2 s on 4 vCPUs (AMD EPYC).", "Together these used 60 vCPU-hours."]}}